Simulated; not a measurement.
{"formula": "Mg2GaAl", "space_group": "P4/mmm", "property": "Bader charges", "method": {"name": "r²SCAN, with Bader's analysis of the density", "program": "our DFT code", "known_error": "In our tests on over 100 crystals, our DFT code's and VASP's mean charges of an element differed by 0.01 e in the median, and by about 0.3 e at most, in perchlorates, where our DFT code's match a calculation with all the electrons."}, "notes": ["A Bader charge is not an oxidation state: in a salt it's usually smaller, and in an alloy it also counts how the atoms share the space.", "Our own script averages the atoms' charges, and gives any maximum of the density on a bond between two like atoms of a non-metal or metalloid to those atoms.", "Electrons between the atoms, as in an electride, count as an atom's unless the density has a maximum there."], "values": {"mean_charges_e": {"Mg": 1.5, "Ga": -1.75, "Al": -1.25}, "mean_basin_volumes_Å3": {"Mg": 6.7, "Ga": 31.3, "Al": 29.4}}, "structure": {"cell": {"a": 4.218, "c": 4.172}, "sites": [["Mg", "2e", 0, 0.5, 0.5], ["Ga", "1a", 0, 0, 0], ["Al", "1c", 0.5, 0.5, 0]], "relaxed_in": "r²SCAN", "starting_structure": "a calculated one from the Alexandria database"}, "ground_state": {"method": "r²SCAN", "program": "our DFT code", "energy_above_hull_meV_per_atom": 59, "magnetic_order": "none"}, "run_times": {"this_property": ["Our DFT code, r²SCAN single point with Bader charges (4 atoms, 2,662 k-points): 14 s on 4 vCPUs (Intel Xeon)."]}}